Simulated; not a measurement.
{"material": "amorphous Sb₁₅Te₆₅S₂₀", "nominal_atomic_percent": {"S": 20.0, "Sb": 15.0, "Te": 65.0}, "how_its_cells_were_made": "A learned potential (a NEP) cooled 6 melts of about 100 atoms (starting temperature 1200 K) at 0.7 K/ps, under 0.3 GPa, and another, PET-MAD, annealed them. VASP, in r²SCAN+rVV10 without spin, then relaxed each glass's atoms and volume at 0 K. The melts were cooled under a load, which was chosen to bring six trial glasses near their measured densities. So fast a quench leaves more disorder than a real glass has, and the composition may really crystallise or unmix.", "cells": 6, "density": {"method": "The volume that VASP's r²SCAN+rVV10 gave after the learned potential's quench.", "known_error": "It was about 4% under the measured density in 32 chalcogenide glasses and films.", "g_per_cm3": 5.33}, "thermal_conductivity": {"method": "Calculated by the harmonic theory of Allen and Feldman, in r²SCAN+rVV10 without spin, by our plane-wave PAW DFT code. That relaxed each cell's atoms again at its volume, to 0.003 eV/Å, and found its force constants by perturbation theory, at 300 eV and Γ. They were interpolated to 4×4×4 wavevectors. The long-ranged forces of the Born charges are left out in every cell, and the levels there are smeared by 0.05 eV. A mode's diffusivity sums its couplings to the others by the heat flux, and we gave that sum's delta function a Gaussian's standard deviation of 0.28 to 0.3 meV, which is four spacings of the lower half of the modes. The modes have Bose–Einstein statistics, and the structure is frozen at every temperature. Anharmonicity, the long free paths of sound waves, any electrons' heat and a film's interfaces are left out.", "known_error": "It usually reads low, and it failed its check on changes. For about 35 chalcogenide glasses and films at room temperature, it gave a median of about 0.75 of the measured value, and 0.6 to 1.15 for eight in ten. Most bulk selenides read about 0.7, as did Ge₂Sb₂Te₅, the best-measured film, while one laboratory's films and two Te-rich glasses mostly read high. It followed the changes among bulk Ge–Ga–Se glasses, but among like tellurides it did worse than assuming none. Other temperatures are unchecked, and many such glasses soften or crystallise below 600 K.", "numerical_tests": "In tests on about ten chalcogenide cells, another k-point moved the value at 300 K by up to 4%, and the recommended 500 eV by about 1% at most. Leaving out the Born charges' forces lowered it by 2 to 6%. VASP's force constants, with our own sum, gave 7% more in one cell. Twice the atoms moved GeSe₂'s by −1 ± 3%.", "cautions": ["Some of these results are doubtful; see the notes after them."], "at_300_k_w_per_m_k": 0.147, "its_standard_error_over_the_cells": 0.004, "by_cell_at_300_k_w_per_m_k": {"1": 0.152, "2": 0.153, "3": 0.139, "4": 0.144, "5": 0.157, "6": 0.136}, "thermal_diffusivity_at_300_k_mm2_per_s": 0.123, "by_temperature_w_per_m_k": {"100 K": 0.138, "150 K": 0.143, "200 K": 0.145, "250 K": 0.146, "300 K": 0.147, "400 K": 0.147, "500 K": 0.147, "600 K": 0.148}, "notes_on_the_results": {"cautions": ["In cells 1, 2, 3 and 4, some interpolated modes away from Γ are imaginary, and are left out.", "Cell 3: Its response to a field was very uneven, or off by over 10% by the program's estimate, so it was run again without the field."]}}, "minimum_thermal_conductivity": {"method": "Cahill and Pohl's formula, for comparison, with the speeds of sound from Voigt's averages of VASP's r²SCAN+rVV10 elastic constants. For those a learned potential proposed how the ions follow a strain.", "known_error": "It reads high. For about 35 chalcogenides, the value at 300 K was a median 1.3 times the measured one, and 1.1 to 2.1 for eight in ten. Such cells' Young's moduli average about 14% under the measured ones, so the speeds are probably a little low.", "longitudinal_and_transverse_speeds_km_per_s": [2.2, 1.17], "at_300_k_w_per_m_k": 0.24, "at_high_temperature_w_per_m_k": 0.24}, "thermodynamics": {"method": "Our harmonic sums over the same r²SCAN+rVV10 modes of our DFT code, at constant volume.", "known_error": "They weren't checked against measurements. They leave out anharmonicity, expansion, the glass transition and the configurational entropy.", "heat_capacity_j_per_g_k": {"100 K": 0.182, "150 K": 0.205, "200 K": 0.215, "250 K": 0.22, "300 K": 0.224, "400 K": 0.227, "500 K": 0.229, "600 K": 0.23}, "vibrational_entropy_at_300_k_j_per_k_and_mole_of_atoms": 47.6, "zero_point_energy_mev_per_atom": 20.8}, "vibrations": {"method": "Our sums over the same harmonic r²SCAN+rVV10 modes and Allen–Feldman diffusivities of our DFT code, with the cells pooled. A participation ratio is 1 where all atoms share a mode's energy equally.", "known_error": "They weren't checked against measurements. In four cells of various glasses, VASP's wavenumbers agreed within about 5 cm⁻¹ (root mean square). So small a cell describes the lowest band poorly, and overstates a localised mode's participation ratio.", "columns": ["per cent of the modes", "their mean diffusivity in mm²/s", "per cent of the conductivity at 300 K", "their mean participation ratio at Γ"], "by_wavenumber_per_cm": {"0 to 20": [3.8, 0.51, 16.5, 0.39], "20 to 40": [12.6, 0.268, 28.3, 0.46], "40 to 60": [15.6, 0.182, 23.7, 0.44], "60 to 80": [13.3, 0.125, 14.0, 0.37], "80 to 100": [9.6, 0.074, 6.0, 0.26], "100 to 120": [7.9, 0.059, 3.9, 0.21], "120 to 140": [7.4, 0.049, 3.0, 0.2], "140 to 160": [8.6, 0.036, 2.5, 0.18], "160 to 180": [7.2, 0.021, 1.2, 0.11], "180 to 200": [0.8, 0.008, 0.1, 0.03], "200 to 220": [0.7, 0.009, 0.0, 0.03], "220 to 240": [1.0, 0.013, 0.1, 0.03], "240 to 260": [2.0, 0.006, 0.1, 0.04], "260 to 280": [2.0, 0.013, 0.2, 0.06], "280 to 300": [2.4, 0.009, 0.2, 0.05], "300 to 320": [2.9, 0.014, 0.3, 0.06], "320 to 340": [1.9, 0.007, 0.1, 0.05], "340 to 360": [0.3, 0.002, 0.0, 0.03], "360 to 380": [0.1, 0.0, 0.0, 0.01]}}, "run_times": ["r²SCAN+rVV10 relaxation, perturbation theory and Allen–Feldman sums in our DFT code, 6 runs (98 to 102 atoms): 925 to 3,366 s each on 16 vCPUs (AMD EPYC).", "r²SCAN+rVV10 relaxation, perturbation theory with a field and Allen–Feldman sums in our DFT code (98 atoms): 1,041 s on 16 vCPUs (AMD EPYC)."]}